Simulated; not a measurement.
{"formula": "SrIrPd2Al4", "space_group": "R-3m", "property": "electric field gradients and quadrupole couplings", "method": {"name": "r²SCAN", "program": "dft", "known_error": "In our tests on 74 crystals, 83 quadrupole couplings of various elements lay typically 10% from the measured ones, and within 25% four times in five, though small ones can be far off."}, "notes": ["Spin–orbit coupling is left out, which can move the gradients at and beside Ir. In our tests it moved some heavy elements' by next to nothing, and Bi's in Bi₂Se₃ by over half."], "caution": "Some of these results are doubtful; see the notes after them.", "structure": {"cell": {"a": 4.247, "c": 28.824}, "sites": [["Sr", "3a", 0, 0, 0], ["Ir", "3b", 0, 0, 0.5], ["Pd", "6c", 0, 0, 0.2287], ["Al", "6c", 0, 0, 0.1375], ["Al", "6c", 0, 0, 0.4118]], "relaxed_in": "r²SCAN", "starting_structure": "a calculated one from the Alexandria database"}, "values": {"sites": null}, "ground_state": {"method": "r²SCAN", "program": "dft", "energy_above_hull_meV_per_atom": 77, "magnetic_order": "none"}, "notes_on_the_results": {"notes": ["The gradients are for atoms at rest. Vzz is the tensor's principal value of largest size, in 10²¹ V/m², and η its asymmetry. C_Q is the size of eQVzz/h, for ¹⁹¹Ir, which has spin 3/2 and Q = +816 mb (Stone, IAEA, INDC(NDS)-0833, 2021). A site's number counts its element's sites in the structure's order. None is given as a value, since a gradient at Ir didn't settle.", "The gradient at Ir didn't settle, since its Vzz of about +0.47 changes by 1.39 on a coarser mesh of k-points.", "Vzz at other sites: Sr −0.11, Pd −1.90, Al1 +2.62, Al2 −2.09. Vzz at Sr is unsure, since it changes much with the k-points.", "At another element's site that isn't called unsure, a coarser mesh of k-points may change the gradient by up to a quarter, or by 0.04 × 10²¹ V/m² where it is small."]}, "run_times": {"this_property": ["r²SCAN single point with electric field gradients, 2 runs (8 atoms, 800 eV cutoff): 23 s (1,350 k-points) and 53 s (3,267 k-points) on 16 vCPUs (AMD EPYC)."]}}